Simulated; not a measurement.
{"formula": "Y8CuZn2", "space_group": "C2/m", "property": "orbital make-up of the electronic states", "method": {"name": "r²SCAN, with Löwdin's projections of the states", "program": "our DFT code", "known_error": "In our tests on 61 crystals, our DFT code and VASP agreed within 0.05 eV on a centre and 1 point on a share nine times in ten, but another choice of orbitals often changes a share by 10 to 60% of itself, and typically moves a centre by 0.1 eV, or by 0.3 for an early metal's d and 0.7 for a metal's p."}, "notes": ["Our DFT code projects the states on free atoms' orbitals, made orthogonal by Löwdin's method, and our own script averages over energy, so counts and shares are approximate.", "A shell's centre is the mean energy of the middle 80% of its filled states, over all its element's atoms, and its marks are the means around their 10% and 90% points. Its count includes its share of the bonds, so a formally empty shell has one too.", "In our tests against measurement (in arXiv:1505.05245 and arXiv:2007.11150), r²SCAN put the d states of Zn and Cd 1.6 to 3.2 eV too high.", "Energies are from the Fermi level, and states are counted down to −12 eV, or −17 for Y 4d and Zn 3d. A shell may have gaps between its marks, so its centre is a mean and needn't be a level. Weight in a distant band can pull a mark far out, and the centre too.", "Densities of states are of both spins, and are converged to about 5%, except beside narrow peaks and in dips. Those at the Fermi level are averaged over about 0.1 eV, so beside a steep edge they take in its tail.", "The rest of the states lies in shells that aren't named, such as most elements' outer s, or in no orbital, as between the atoms. Most metals' empty p shells aren't projected on, so their neighbours' counts and shares take in part of that weight.", "The d shell of Y is wide enough to take in part of the neighbours' states, so its weight in the filled states and at the Fermi level can be too high."], "caution": "The crystal's structure or ground state is in some doubt; see the notes after the results.", "structure": {"cell": {"a": 17.837, "b": 5.123, "c": 6.777, "beta": 106.96}, "sites": [["Y", "4i", 0.0901, 0, 0.4477], ["Y", "4i", 0.1642, 0, 0.9752], ["Y", "4i", 0.2998, 0, 0.6774], ["Y", "4i", 0.4716, 0, 0.2128], ["Cu", "2a", 0, 0, 0], ["Zn", "4i", 0.3159, 0, 0.2732]], "relaxed_in": "r²SCAN", "starting_structure": "a calculated one from the Alexandria database"}, "values": {"filled_shells": {"Y 4d": {"electrons_per_atom": 2.2, "centre_eV": -1.27, "lower_mark_eV": -3.4, "upper_mark_eV": -0.3}, "Cu 3d": {"electrons_per_atom": 9.7, "centre_eV": -3.07, "lower_mark_eV": -3.1, "upper_mark_eV": -2.8}, "Zn 3d": {"electrons_per_atom": 9.9, "centre_eV": -7.27, "lower_mark_eV": -7.3, "upper_mark_eV": -7.2}}, "states_at_the_fermi_level_per_eV_per_atom": 0.65, "mean_states_per_eV_per_atom_in_ranges_from_the_fermi_level": {"−1.5 to 0 eV": 0.9, "−0.3 to 0 eV": 0.71, "0 to 0.3 eV": 0.85, "0 to 1.5 eV": 1.17}, "shares_at_the_fermi_level_percent": {"Y 4d": 81, "Cu 3d": 2, "the rest": 16}, "states_at_the_fermi_level_per_eV_per_atom_of_its_element": {"Y 4d": 0.72, "Cu 3d": 0.17, "Zn 3d": 0.011}}, "ground_state": {"method": "r²SCAN", "program": "our DFT code", "energy_above_hull_meV_per_atom": 53, "magnetic_order": "ferromagnetic", "kind_of_order_is_decided_in_this_method": false}, "notes_on_the_results": {"notes": ["Within 1.5 eV of the Fermi level the density of states, per eV and atom and averaged over about 0.1 eV, is highest (1.45) at +1.20 eV. Within 1.5 eV of the Fermi level it is lowest (0.59) at the lower end of that range.", "The remaining notes are on the crystal's structure and ground state.", "The magnetic order is undecided, since a rougher run with opposed spins, which are slight within the atomic spheres, ended near or below parallel spins and wasn't followed up. DFT often gives a metal weak moments that the real one lacks, so this one's may not be real."]}, "run_times": {"this_property": ["Our DFT code, r²SCAN single point with density of states (11 atoms, 294 k-points, 1,960-point k-mesh for the density of states, spin-polarised): 2.8 min on 16 vCPUs (AMD EPYC)."]}}